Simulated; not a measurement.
{"formula": "MnNi5", "space_group": "Amm2", "property": "relaxed structure and formation energy", "method": {"name": "r²SCAN", "program": "dft", "known_error": "On magnetic metals in our tests, it missed measured formation enthalpies by 0.08 eV per atom and volumes by 2% on average. Its competing phases and elements may have used any of our builds. Put on one zero, their energies agreed within 0.13 meV per atom in nine of ten, but about one magnetic run in fifty ended in another state."}, "notes": ["A learned potential took the relaxation's first steps, and DFT finished it. No distortion of lower symmetry was looked for, except any that an order of spins or orbitals brings, so the crystal may be unstable against one.", "The hull is built from a list of measured and predicted phases of these elements, in the same method. Most of those were relaxed by a learned potential and then loosely by DFT, which in a few left the potential's cell as it was.", "In our tests the cohesive energies of 22 transition metals missed by 0.4 eV per atom on average, and a compound carries its elements' errors in proportion.", "The states at the Fermi level are averaged over about 0.1 eV.", "A label such as Ni1 counts that element's sites, in the structure's order.", "The formation energy is relative to antiferromagnetic δ-Mn (lower in r²SCAN than its usual form) and ferromagnetic fcc Ni.", "r²SCAN can give a metal moments that are too large, or that the real one lacks, and can choose the wrong order."], "values": {"formation_energy_eV_per_atom": -0.048, "energy_above_hull_meV_per_atom": 87, "cohesive_energy_eV_per_atom": 4.46, "band_gap_eV": 0.0, "states_at_fermi_level_per_eV_per_atom": 0.89, "unenhanced_sommerfeld_coefficient_mJ_per_K2_per_mol_of_atoms": 2.09, "density_g_per_cm3": 8.74, "volume_Å3_per_atom": 11.03, "magnetic_order": "ferromagnetic", "kind_of_order_is_decided_in_this_method": true, "net_moment_μB_per_formula_unit": 7.18, "dimensions_of_bonding": 3, "is_polar": true, "nearest_neighbours_Å": {"Ni–Ni": 2.44, "Mn–Ni": 2.5}, "neighbours": {"Mn": "10 Ni (4 at 2.50, 2 at 2.51 and 4 at 2.52 Å) and 2 Mn at 2.54 Å [anticuboctahedron]", "Ni1": "10 Ni at 2.45 to 2.54 Å and 2 Mn at 2.51 Å [anticuboctahedron]", "Ni2": "10 Ni at 2.45 to 2.54 Å and 2 Mn at 2.52 Å [anticuboctahedron]", "Ni3": "10 Ni (6 at 2.48, 2 at 2.54 and 2 at 2.55 Å) and 2 Mn at 2.52 Å [anticuboctahedron]", "Ni4": "8 Ni at 2.44 to 2.55 Å and 4 Mn at 2.50 Å [anticuboctahedron]", "Ni5": "12 Ni at 2.44 to 2.54 Å [anticuboctahedron]"}, "lowest_mixture_of_other_formulas": [{"formula": "MnNi3", "space_group": "Pm-3m", "share_of_atoms": 0.667, "formation_energy_eV_per_atom": -0.203, "structure_is_from": "the Materials Project"}, {"formula": "Ni", "share_of_atoms": 0.333}], "energy_above_that_mixture_meV_per_atom": 87}, "structure": {"cell": {"a": 4.048, "b": 2.542, "c": 12.86}, "sites": [["Mn", "2a", 0, 0, 0], ["Ni", "2a", 0, 0, 0.3315], ["Ni", "2a", 0, 0, 0.6689], ["Ni", "2b", 0.5, 0, 0.1163], ["Ni", "2b", 0.5, 0, 0.444], ["Ni", "2b", 0.5, 0, 0.782]], "relaxed_in": "r²SCAN", "before_relaxation": {"source": "a calculated one from the Alexandria database", "space_group": "Amm2", "cell": {"a": 4.089, "b": 2.546, "c": 12.936}, "sites": [["Mn", "2a", 0, 0, 0], ["Ni", "2a", 0, 0, 0.3325], ["Ni", "2a", 0, 0, 0.6668], ["Ni", "2b", 0.5, 0, 0.1155], ["Ni", "2b", 0.5, 0, 0.446], ["Ni", "2b", 0.5, 0, 0.7809]]}}, "notes_on_the_results": {"notes": ["Another structure of this formula, one from Alexandria in space group Cmmm, lies 81 meV per atom below the crystal. That structure has a formation energy of −0.129 eV per atom and 10.9 Å³ per atom, and is listed with 6 atoms in its primitive cell. On its own mesh of k-points, that structure's gap is zero in r²SCAN."]}, "run_times": {"relaxation_and_ground_state": ["The learned potential PET-OMat, first guess at the structure, which DFT may not use (6 atoms): 9 s on 4 vCPUs (AMD EPYC).", "r²SCAN single point, 10 runs (6 atoms, spin-polarised): from 15 s (162 k-points) to 66 s (1,280 k-points) on 4 vCPUs (AMD EPYC), summing to 5.4 min.", "r²SCAN single point, 5 runs (spin-polarised): from 14 s (12 atoms, 432 k-points, light settings) to 68 s (12 atoms, 720 k-points) on 16 vCPUs (AMD EPYC), summing to 3.6 min.", "r²SCAN relaxation, 4 runs (spin-polarised): from 16 s (6 atoms, 560 k-points, 5 steps) to 56 s (12 atoms, 288 k-points, 6 steps) on 16 vCPUs (AMD EPYC), summing to 2.1 min.", "r²SCAN single point, 3 runs (12 atoms, spin-polarised, light settings): from 24 s (375 k-points) to 64 s (400 k-points) on 16 vCPUs (AMD EPYC), summing to 2.0 min.", "r²SCAN single point (24 atoms, 240 k-points, spin-polarised, light settings): 9.1 min on 32 vCPUs (Intel Xeon).", "r²SCAN single point, with its SCF unconverged (24 atoms, 240 k-points, spin-polarised, light settings): 30 min on 16 vCPUs (Intel Xeon).", "r²SCAN single point with band energies (6 atoms, 1,280 k-points, bands at 518 k-points, spin-polarised): 32 s on 16 vCPUs (AMD EPYC).", "Together these used 15 vCPU-hours."]}}